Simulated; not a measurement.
{"formula": "Sc2Cr3Si4", "space_group": "P4_12_12", "property": "surface energy and work function", "of": {"face": "(0 0 1)", "terminations": ["half a plane of Sc, with Cr at 0.37 Å beneath it as cut", "half a plane of Sc, with Si at 0.37 Å beneath it as cut"]}, "method": {"name": "r²SCAN on a slab", "program": "dft", "known_error": "In our r²SCAN tests on four faces of Fe and Ni, work functions were 0.25 to 1.0 eV too low, and Fe's mean surface energy matched measurement; other magnets' are untested."}, "notes": ["The slab was started in the crystal's magnetic order, and no other was tried at the face.", "The surface stress is rough: in our test on one face of a metal, it went from 0.8 to 1.9 N/m with the mesh and the thickness.", "The moments are sizes, for each element's outermost atoms, however deep those lie. Each is within a sphere whose radius is about 0.4 of its atom's shortest bond, so a change in that bond at the face changes the value by that alone.", "The cut leaves half of one plane on each side, and a face that ends in a whole plane can have very different values.", "The cut breaks 16.4 Cr–Si (2.45 to 2.60 Å), 15.3 Sc–Si (2.67 to 2.85 Å), 11.7 Sc–Cr (3.02 to 3.16 Å), 5.9 Sc–Sc (3.24 to 3.41 Å), 4.7 Cr–Cr (2.86 to 2.91 Å) and 4.7 Si–Si (2.45 Å) bonds per nm², for the two new faces together.", "The slab's two sides differ, so its energy and stress are their means, and any pair of numbers is in the order of the terminations.", "The slab is bare and stoichiometric. A learned potential (PET-OMat) chose its cut and starting positions, from which r²SCAN relaxed it, with its middle held. A reconstruction may have been missed, and no other thickness was tried.", "The remaining notes are on the crystal's structure and ground state.", "r²SCAN can give a metal moments that are too large, or that the real one lacks, and can choose the wrong order."], "caution": "Some of these results are doubtful; see the notes after them.", "structure": {"cell": {"a": 6.527, "c": 12.246}, "sites": [["Sc", "8b", 0.0046, 0.3368, 0.2195], ["Cr", "4a", 0.1651, 0.1651, 0], ["Cr", "8b", 0.0006, 0.1746, 0.6189], ["Si", "8b", 0.0294, 0.2841, 0.8106], ["Si", "8b", 0.123, 0.7981, 0.9304]], "relaxed_in": "r²SCAN", "starting_structure": "a calculated one from the Open Quantum Materials Database", "slab": {"atoms": 72, "thickness_A": 12.2, "surface_cell": {"a": 6.53, "b": 13.05, "gamma": 90.0}}}, "values": {"mean_surface_energy_J_per_m2": 2.06, "work_function_eV": [3.32, 4.41], "mean_tensile_surface_stress_averaged_over_directions_N_per_m": 0.6, "outer_atoms_move_out_from_slab_middle_A": [{"Sc": -0.15}, {"Sc": -0.04}], "moment_within_spheres_of_topmost_atoms_μB": [{"Cr": 3.42}, {"Cr": 2.34}], "their_moment_within_spheres_in_the_crystal_μB": [{"Cr": 2.23}, {"Cr": 1.67}]}, "ground_state": {"method": "r²SCAN", "program": "dft", "energy_above_hull_meV_per_atom": 0, "magnetic_order": "antiferromagnetic"}, "notes_on_the_results": {"notes": ["Those differ slightly, which adds to the error of any difference between the runs, and can by itself fail a check.", "Another cut of this face gives 2.01 J/m², as the mean of its two sides.", "Another cut of this face gives 2.01 J/m²."]}, "run_times": {"this_property": ["The learned potential PET-OMat, first guess at the structure, which DFT may not use (36 atoms): 8 s on 4 vCPUs (AMD EPYC).", "The learned potential PET-OMat, screening and relaxations of candidate slabs, 4 runs: from 61 s (at most 96 atoms, 1 face) to 5.3 min (at most 157 atoms, 9 faces) on 16 vCPUs (AMD EPYC), summing to 11 min.", "r²SCAN relaxation in a fixed cell, 4 runs (spin-polarised, cell with vacuum): from 2.6 min (36 atoms, 36 k-points, 5 steps) to 9.0 min (72 atoms, 18 k-points, 6 steps) on 16 vCPUs (AMD EPYC), summing to 19 min.", "r²SCAN single point, 10 runs (spin-polarised): from 3.4 min (36 atoms, 486 k-points) to 10 min (72 atoms, 45 k-points, cell with vacuum) on 16 vCPUs (AMD EPYC), summing to 58 min.", "r²SCAN relaxation in a fixed cell (72 atoms, 18 k-points, spin-polarised, cell with vacuum, 7 steps): 94 min on 16 vCPUs (AMD EPYC).", "Together these used 48 vCPU-hours.", "These runs were for 5 cuts of its faces together."]}}